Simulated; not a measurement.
{"formula": "V", "space_group": "Im-3m", "property": "the elastic constants, and the bulk, shear and Young's moduli", "method": {"name": "small strains, starting from the crystal as relaxed in revPBE", "program": "our DFT code", "run_in": "revPBE", "as_run": ["Our DFT code strained the relaxed crystal, in revPBE."], "in_general": "The cell is strained slightly along each independent direction, its atoms are relaxed, and the elastic constants are read from the stresses, in the ground state's own method and magnetic order. The moduli are Hill's means for a dense polycrystal at 0 K. They say how a perfect crystal gives at first, and nothing of when it yields or breaks. Our DFT code, VASP or ABINIT gives the forces and stresses, and our own scripts fit the constants to them. Outside our DFT code they also relax the atoms, and they correct VASP's stress for its cutoff."}, "notes": ["Our DFT code strained the relaxed crystal, in revPBE."], "values": {"bulk_modulus_in_GPa": 176, "shear_modulus_in_GPa": 36, "Young's_modulus_in_GPa": 101}, "structure": {"cell": {"a": 3.014}, "sites": [["V", "2a", 0, 0, 0]], "relaxed_in": "revPBE", "starting_structure": "a measured one from the Crystallography Open Database"}, "notes_on_the_results": {"notes": ["Elastic constants in GPa (atoms relaxed under strains of about 2%): C₁₁ = 257, C₁₂ = 135, C₄₄ = 25.0.", "A polycrystal, by Hill's mean: bulk modulus 176 GPa, shear modulus 36.0 GPa, Young's modulus 101 GPa, Poisson's ratio 0.40."]}, "run_times": {"this_calculation": ["Our DFT code, revPBE relaxation in a fixed cell for the elastic constants, 2 runs (1 atom, 31×31×31 k-mesh, 1 step): 6 to 7 s each on 4 vCPUs (AMD EPYC)."]}}